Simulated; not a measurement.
{"formula": "BaAg2O2", "space_group": "I4_1/amd", "property": "point defect", "of": {"defect": "Eu on Ag's site"}, "method": {"name": "r²SCAN supercell at one k-point, searched from several starting structures in PBEsol, corrected for its size, and set against HSE06's band edges", "program": "VASP 6.6.1, with our DFT code for the band edges and the permittivity, and pydefect 0.10.1 for the correction", "known_error": "Levels of a 4f shell weren't checked against measurement, but in r²SCAN Eu's lay 1.1 and 2.9 eV nearer the valence band, in two crystals, than an empirical model of spectra puts them; formation energies were 0.5 eV off for Schottky and Frenkel pairs, nearly all in halides, and a like calculation of neutral oxygen vacancies was 0.8 eV off."}, "notes": ["Charges from +4 to 0 were calculated, in a supercell of 50 atoms whose images lie 10.7 Å apart. There, at one mean-value k-point, away from Γ, VASP relaxed 19 defect structures with PBEsol, and then, with r²SCAN, the best at each charge that the defect held. A relaxation stops, often at its first step in the second functional, once it is predicted to gain under 4 meV more in the first or 8 meV in the second, and that gain is counted. One that runs out of steps may have up to 50 meV left. The size correction (after Kumagai and Oba) uses a static permittivity of 10.4 to 19.9 by axis.", "Where Eu has a partly filled d or f shell, its levels are less sure, since r²SCAN misplaces such a shell. Spin–orbit coupling is left out, though it is strong in the f shell of Eu. No run was made at a negative charge, since the search stops where PBEsol shows no level of the defect's own for more electrons, so such a state isn't ruled out.", "Each charge's spin was set by Hund's rule. Only the nearest neighbours are listed, so longer bonds may be left out. HSE06 often makes so wide a gap too narrow, by a few tenths of an eV or, in the widest, by over 2 eV, so levels may lie further from one edge or both than is given, and one just inside the true gap may be missed. The edges' error also passes into the formation energies of charged states, and of those with a shallow or localised carrier.", "The remaining notes are on the crystal's structure and ground state.", "r²SCAN puts Cu's and Ag's filled d levels too high, so such a compound's gap is typically 0.8 to 1.5 eV too narrow, and can close."], "caution": "Some of these results are doubtful; see the notes after them.", "structure": {"origin_choice": 2, "cell": {"a": 5.856, "c": 10.813}, "sites": [["Ag", "8c", 0, 0, 0], ["Ba", "4b", 0, 0.25, 0.375], ["O", "8e", 0, 0.25, 0.1363]], "relaxed_in": "r²SCAN", "starting_structure": "a calculated one from the Materials Project"}, "values": {"host_band_gap_eV": 3.06, "stable_charges": [2, 1, 0], "further_charges_may_be_stable": true, "transition_levels": [{"charges": "+2/+1", "above_valence_band_eV": 1.38, "below_conduction_band_eV": 1.68}, {"charges": "+1/0", "above_valence_band_eV": 2.91, "below_conduction_band_eV": 0.15}], "formation_energy_with_fermi_level_at_valence_band_top_eV": {"+2": 0.3, "+1": 1.67, "0": 4.59}, "formation_energy_with_fermi_level_in_mid_gap_eV": 3.2, "growth_for_these_energies": {"chemical_potentials_from_elements_at_0_K_eV": {"Eu": -6.8, "Ag": 0.0}, "in_equilibrium_with": ["the phases into which the crystal would decompose, in its place", "elemental Ag", "solid BaAgO₂ from the Materials Project", "solid Eu₂O₃", "solid Ba₂AgO₃ (structure by analogy)"]}, "unpaired_electrons": {"+2": 6, "+1": 7, "0": 8}, "capture_of_a_carrier": {"charge_before": 2, "captures": "electron", "zero_phonon_line_eV": 1.68, "relaxation_energy_eV": 0.55, "mean_phonon_energy_meV": 50, "huang_rhys_factor": null, "classical_barrier_to_nonradiative_capture_eV": 0.59, "emission_peak_if_radiative_eV": 1.13, "emission_width_at_300_K_eV": 0.45}}, "ground_state": {"method": "r²SCAN", "program": "our DFT code", "energy_above_hull_meV_per_atom": 17, "magnetic_order": "none"}, "notes_on_the_results": {"notes": ["Aligned by the mean electrostatic potential, HSE06's valence-band top lies 0.65 eV below r²SCAN's, and its conduction-band bottom 0.27 eV above r²SCAN's, whose gap is 2.13 eV with the supercell's settings. Unless it is said below, a deep level stays put while those edges move, so its depth changes by that edge's shift.", "At a charge of +2, with six unpaired electrons and 94% of the atoms' spin on one Eu, it has 4 O at 2.15 to 2.40 Å, where Ag had 2 O at 2.08 Å, and lies 0.7 Å off the site. At a charge of +1, with seven unpaired electrons and 97% of the atoms' spin on one Eu, it has 4 O at 2.27 to 2.46 Å, where Ag had 2 O at 2.08 Å, and lies 0.8 Å off the site. At a charge of 0, with eight unpaired electrons and 88% of the atoms' spin on one Eu, it has 4 O at 2.27 to 2.46 Å, where Ag had 2 O at 2.08 Å, and lies 0.7 Å off the site, and one O atom has moved 0.7 Å towards the defect's site.", "By these energies the crystal can't form from O₂ at 1000 K and 1 bar (−1.10 eV for O), so, of the growths that its competing phases allow, the one that needs the least of that gas is taken, whether or not it is the best. These energies put the crystal 17 meV per atom above its competing phases of other formulas, which is within the functional's error, so it is taken as level with them, which narrows the chemical potentials' range or fixes them.", "At a charge of +2 the defect can capture an electron from the conduction-band bottom, which frees 1.68 eV. The atoms then move, by 23.2 amu^½ Å in mass-weighted distance, and give 0.55 eV to phonons, so the emission peaks at 1.13 eV. Of that relaxation, 0.23 eV is the correction for the cell's size, mostly for the ions' polarisation beyond it. The motion and its forces are only those within the cell. By the forces that set off that motion, the phonons' mean energy is 50 meV, and so the Huang–Rhys factor is 11. That makes the band 0.39 eV wide at half its height in the cold, and 0.45 eV at 300 K. The two states' parabolas cross 0.59 eV up, which is the classical barrier to capture without light. Any error in HSE06's gap passes into these energies. Stiff modes rule the phonons' mean energy, and far softer ones the atoms' motion, so that Huang–Rhys factor can't be trusted. This isn't the light of a transition within Eu's own d or f shells, which wasn't calculated. In our tests in GaN, this method's emission peaks were 0.15 to 0.9 eV too low.", "These numbers aren't settled, and are only for information. With the Fermi level at the valence-band top, the formation energy came out at 3.09 eV at a charge of +4."]}, "run_times": {"this_property": ["Our DFT code, r²SCAN single point (10 atoms, 75 k-points): 5 s on 4 vCPUs (Intel Xeon Platinum 8488C).", "Our DFT code, HSE06 single point (10 atoms, 75 k-points): 20 s on 16 vCPUs (AMD EPYC).", "Our DFT code, r²SCAN single point with band energies (10 atoms, 5×5×5 k-mesh, bands at 4 k-points): 8 s on 4 vCPUs (AMD EPYC).", "Our DFT code, r²SCAN DFPT Γ-point phonons, permittivity and Born charges with their ground state (10 atoms, 75 k-points, further k-points of its own for the field's response): 18 s on 16 vCPUs (AMD EPYC).", "pydefect, finite-size charge corrections, 22 runs: 2 to 3 s each on 4 vCPUs, summing to 46 s.", "Its runs, timed or not, include those on the perfect crystal, and any on an element, but not those behind its hull of competing phases."]}}